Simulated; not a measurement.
{"what": "the As 3d XPS line, atom by atom", "series": ["the As 3d line in this stack, by the atom's bonds and depth, with typical atoms of the commonest and the most unlike bondings"], "stack": "Al₂O₃ on Ga-terminated GaAs(001)", "model": "The clean cell has 257 atoms and is 11.3 × 11.3 Å in the plane. It repeats 18 Å of GaAs and 13 Å of amorphous Al₂O₃, with no vacuum. The cell is a periodic stack of 18 Å of GaAs(001), at its own r²SCAN lattice in the plane, and 13 Å of amorphous Al₂O₃, of about 3.2 g/cm³. The channel's two faces have 31 Ga–O and 2 Ga–H bonds. The film has just enough oxygen to close every shell. The learned potentials NEP89 and PET-MAD melted the film and cooled it over about 140 ps, with restraints that kept the faces' chosen bonds, the layers and a small dipole, and kept it from crystallising. It was chosen from several such quenches for a clean gap and a weak field in the channel, in r²SCAN. r²SCAN made and undid 24 defects in it, to let it settle, and relaxed its atoms and its period. A real interface has many local structures, and this is only one model.", "method": "XPS binding energies by ΔSCF in VASP 6.6.1, with plane waves to 420 eV and PAW potentials, in the screened hybrid HSE06, the meta-GGA r²SCAN and the GGA PBEsol, each self-consistent. A binding energy is the total energy with one core electron taken from one atom, less the ground state's, with the atoms held. The valence electrons relax about the hole. The hole is spherical and has no spin, and the other core electrons are frozen, so there are no multiplets, spin–orbit splittings, satellites or widths. The structures were relaxed beforehand in our DFT code's HSE06. The runs have the one k-point (¼, ¼, ¼). The electron leaves the cell, and the hole's periodic images are removed by this study's own solution of Komsa and Pasquarello's model, with the layers' calculated optical permittivities. That leaves a lone hole at its nearest interface, with the thick layer on each side going on for ever, and with any layer of under 8.5 Å between them as it is. No layer has free carriers. The PAW files are Al_GW, As_GW, Ga_d, H and O. VASP's warning from BRMIX comes once, as a charged cell's run starts from neutral atoms' densities, and is harmless there. Where mixing didn't settle, a run went on by direct minimisation, and any error from FEXCP is that first try's.", "known_errors": "Against measurements, this study's HSE06 values (r²SCAN's at metals) were off on average by 0.32 eV (28.4%) in 55 shifts of atoms at interfaces or defects (with the right sign in 50 of the 51 of 0.3 eV or more), 0.33 eV (12.1%) in 16 shifts between layers (with the right sign in 16 of the 16 of 0.3 eV or more) and 0.42 eV (42% of a typical shift of 1 eV) in 38 lines counted from another element's or from a metal's Fermi level. Our marks are 25% with nine right signs in ten for each of the first two groups, and 0.5 eV for the third. By those, the first misses. Without GeO₂'s values, whose miss led us to change Ge's PAW file, the first group was 0.29 eV (26.6%) off, and the first misses. 49 more measured values have no calculated one. A measured peak's assignment to a bonding is itself often inferred, and some were measured on another shell, as Ga's and Ge's 3d. Of the shifts in the first two groups, As's 2 were 0.53 eV (54%) off. As a test of the frozen core, HSE06's shifts between gas molecules were set against all-electron ΔSCF in PySCF: As 3d was, in one shift, 0.16 eV (4%) too large. In r²SCAN, a cell of twice the area moved six shifts in three clean stacks by up to 0.04 eV (4% of a shift of 1 eV), and a 4 × 4 mesh of k-points by up to 0.01. A shift between two layers includes this model's interface dipole. Its error can only be judged from the band offsets, which have the functional's own error too. In our DFT code's HSE06 its barrier for holes from GaAs into amorphous Al₂O₃, as a mean over its interfaces, is 0.04 eV (1%) under the median of 3 laboratories' measurements, which span 0.7 eV.", "conventions": "A shift is positive where the binding energy is higher, and counts from a layer's mean line in the clean stack: As 3d from that of the GaAs. A mean line is that of the layer's regular inner atoms, with their mean initial state and the mean screening of up to three of them. A shift's initial-state part is that of the core's Kohn–Sham level in the ground state, and its final-state part is the rest, which comes from how the hole is screened. Each binding energy is calculated as a difference from the same line in a gas. A shift uses no measured value. The valence edge of GaAs is its bulk's, at the layer's middle in the clean stack, in each functional's own bands, and a crystal's includes spin–orbit coupling. Its distance from this cell's last filled level is our DFT code's, with r²SCAN's for PBEsol. A measurement from the Fermi level is higher by that level's height over the edge. An IAO charge is an atom's charge in our DFT code's intrinsic atomic orbitals, in HSE06, without the hole. Atoms keep their numbers in the clean stack. A depth counts from the plane that divides two layers, which an interface's own atoms can lie on either side of. Interface 1 is the upper cation-terminated (001) face of GaAs under Al₂O₃. Interface 2 is the lower cation-terminated (001) face of GaAs under Al₂O₃.", "mean_lines": [{"line": "As 3d", "layer": "GaAs", "inner_atoms": 32, "of_which_a_hole_counts_in_the_mean": 1, "shift_eV": "the zero", "As 3d binding energy from the valence edge of GaAs, less that of gaseous AsH₃ from the vacuum, eV": {"HSE06": -8.36, "r²SCAN": -8.23, "PBEsol": -7.91}, "standard_deviation_of_their_initial_state_shifts_in_PBEsol_eV": 0.04, "slope_of_the_layer's_initial_state_shifts_along_z_in_PBEsol_eV_per_nm": -0.04, "part of the line that is screening by the other layers, in the continuum model, eV": 0.03}], "atoms_with_a_hole": [{"atom": "As58", "place": "7.6 Å into the GaAs from interface 1", "bonds_angstrom": {"Ga66": 2.45, "Ga50": 2.451, "Ga53": 2.456, "Ga69": 2.463}, "iao_charge": -0.08, "As 3d shift, eV": {"HSE06": -0.01, "r²SCAN": 0.0, "PBEsol": 0.0}, "parts_of_PBEsol's_shift_eV": {"initial_state": 0.0, "final_state": 0.0}}, {"atom": "As11", "place": "1.7 Å into the GaAs from interface 2", "bonds_angstrom": {"Ga4": 2.463, "Ga19": 2.468, "Ga20": 2.493, "Ga3": 2.543}, "iao_charge": -0.1, "As 3d shift, eV": {"HSE06": 0.07, "r²SCAN": 0.05, "PBEsol": 0.04}, "parts_of_PBEsol's_shift_eV": {"initial_state": 0.02, "final_state": 0.02}}], "agreement_of_the_functionals_on_those_shifts": {"margin": 0.1, "all methods": {"on_each_atom's_sign": {"agree": 0, "disagree": 0, "too_close_to_tell": 2}, "on_each_pair's_order": {"agree": 0, "disagree": 0, "too_close_to_tell": 1}}, "r²SCAN against HSE06": {"on_each_atom's_sign": {"agree": 0, "disagree": 0, "too_close_to_tell": 2}, "on_each_pair's_order": {"agree": 0, "disagree": 0, "too_close_to_tell": 1}, "mean_difference": -0.005, "mean_absolute_difference_as_percent_of_the_mean_size": null, "mean_absolute_difference_in_changes_between_atoms_as_percent_of_their_mean_size": null}, "PBEsol against HSE06": {"on_each_atom's_sign": {"agree": 0, "disagree": 0, "too_close_to_tell": 2}, "on_each_pair's_order": {"agree": 0, "disagree": 0, "too_close_to_tell": 1}, "mean_difference": -0.01, "mean_absolute_difference_as_percent_of_the_mean_size": null, "mean_absolute_difference_in_changes_between_atoms_as_percent_of_their_mean_size": null}}, "PBEsol's initial-state shifts of all the As atoms, with no hole": [{"layer": "GaAs", "bonded_to": "four Ga", "atoms": 48, "mean_eV": -0.03, "range_eV": [-0.4, 0.13]}], "median minutes for one hole on 32 CPUs, with each functional starting from the last one's orbitals": {"PBEsol": 6.8, "r²SCAN": 7.9, "HSE06": 53.5}, "run_times": ["single points of the ground state in VASP, in PBEsol, then r²SCAN, then HSE06 (257 atoms): 5,069 s on 32 vCPUs (AMD EPYC).", "single points with a core hole in VASP, in PBEsol, then r²SCAN, then HSE06, 2 runs (257 atoms): 3,272 to 4,915 s each on 32 vCPUs (AMD EPYC)."]}